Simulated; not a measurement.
{"formula": "LiSr2CoN2", "space_group": "P4_2/mnm", "property": "refractive index and optical absorption", "method": {"name": "r²SCAN by independent particles, moved to HSE06's gap, without excitons, local fields, phonons or spin–orbit coupling", "program": "dft", "known_error": "We have no test on magnets, and in our tests on 54 other crystals with direct gaps over 1.2 eV, it missed the refractive index measured below the gap by 3% on average."}, "notes": ["HSE06 can open a false gap in a magnetic chalcogenide, pnictide or intermetallic compound of V, Cr, Fe, Co or Ni that is really a metal, or make a real gap far too wide: in one of our tests three times the measured one.", "The onsets share the error of HSE06's gap. In our tests on 44 magnetic insulators of 3d metals, HSE06 missed the measured gap, mostly an edge of absorption, by 0.7 eV on average, and was usually too wide.", "The remaining notes are on the crystal's structure and ground state.", "r²SCAN can choose the wrong magnetic order, or give one to a crystal that really has none."], "caution": "Some of these results are doubtful; see the notes after them.", "structure": {"cell": {"a": 5.381, "c": 7.329}, "sites": [["Li", "2a", 0, 0, 0], ["Sr", "4d", 0, 0.5, 0.25], ["Co", "2b", 0, 0, 0.5], ["N", "4f", 0.2644, 0.2644, 0]], "relaxed_in": "r²SCAN", "starting_structure": "a calculated one from the Materials Project"}, "values": {"refractive_index_at_long_wavelengths": 2.52, "electronic_permittivity": 6.36, "refractive_index_at_589_nm": 3.17, "refractive_index_at_589_nm_by_polarisation": {"across c": 3.24, "along c": 3.02}, "birefringence_at_long_wavelengths": 0.025, "birefringence_at_589_nm": 0.22, "abbe_number": null, "onset_of_direct_absorption_at_1_per_μm_eV": 1.72, "onset_above_band_gap_eV": 0.27, "onset_of_direct_absorption_at_10_per_μm_eV": 2.16, "direct_absorption_at_589_nm_per_μm": 4.1, "efficiency_of_an_ideal_solar_cell_0.5_μm_thick_by_direct_absorption_percent": 24.0}, "ground_state": {"method": "r²SCAN", "program": "dft", "energy_above_hull_meV_per_atom": 0, "magnetic_order": "ferromagnetic"}, "notes_on_the_results": {"notes": ["Every transition is moved up by 0.93 eV, which makes the least direct gap 1.56 eV, as in HSE06. The band gap in HSE06 is 1.45 eV, and without a phonon or the flip of a spin nothing is absorbed between the two.", "The transition across r²SCAN's least direct gap, at Γ, is weak: its Kane energy 2|p|²/m is 0.10 eV, as a mean over polarisations (0.08 across c and 0.14 along c). That is summed over the 3 transitions within about 0.03 eV of the lowest. The first transition at that point whose mean Kane energy is 1 eV or more lies 1.58 eV higher.", "Some polarisation reaches 1 per μm at 1.62 eV, and at 1.89 eV all of them do, a spread of 0.27 eV. By axis, it is first reached at 1.89 eV across c and 1.62 eV along c.", "Up to 9 eV, the mean ε₂, smoothed, has peaks of 3.7 at 2.3 eV and 8.3 at 4.6 eV.", "Light of 589 nm lies above the direct gap, so the index there is the real part of a complex one, which we haven't tested and which can change fast with the wavelength. The mean index doesn't rise from 656 nm to 486, where it is 2.93 and 2.71, so it has no Abbe number.", "Sunlight (AM1.5G) offers 30.8 mA/cm² above the band gap of 1.45 eV, of which a film 500 nm thick on a mirror, with no reflection at its front, absorbs 22.7 by direct transitions. With only the radiative loss of a perfect absorber with that gap, a film's efficiency would be 24.0%. That is as uncertain as the absorption near the edge.", "The shift exceeds the gap that it corrects, so the strength of the absorption near the edge is uncertain. Where that absorption is strong, the index is uncertain too, even at long wavelengths. In a magnet one shift for all transitions is crude, and those within an ion's own shell, which colour many such crystals, are missing.", "The remaining notes are on the crystal's structure and ground state.", "Without a U, the gap in r²SCAN of a compound with moments on an open d shell can be several times too narrow."]}, "run_times": {"this_property": ["HSE06 single point (12 atoms, 32 k-points, spin-polarised): 20 s on 16 vCPUs (AMD EPYC).", "r²SCAN single point with independent-particle optics, 2 runs (12 atoms, 256 k-points, spin-polarised): 55 s (1 k-point for the optics, 47 empty bands) and 6.8 min (73 empty bands) on 4 vCPUs (AMD EPYC).", "Together these used 36 vCPU-minutes."]}}